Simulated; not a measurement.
{"formula": "WMoSeS3", "space_group": "P3m1", "property": "point defect", "of": {"defect": "S vacancy", "site": ["S", "1b", "1/3", "2/3", 0.4305]}, "method": {"name": "r²SCAN+rVV10 supercell at one k-point, searched from several starting structures in PBEsol, corrected for its size, and set against HSE06's band edges", "program": "VASP 6.6.1, with our DFT code for the band edges and the permittivity, and pydefect 0.10.1 for the correction", "known_error": "Seven anion vacancies' levels were 0.6 eV from measured ones on average; formation energies were 0.5 eV off for Schottky and Frenkel pairs, nearly all in halides, and a like calculation of neutral oxygen vacancies was 0.8 eV off."}, "caution": "Some of these results are doubtful; see the notes after them.", "values": {"host_band_gap_eV": 1.12, "stable_charges": [0, -1, -2], "transition_levels": [{"charges": "0/-1", "above_valence_band_eV": 0.79, "below_conduction_band_eV": 0.33}, {"charges": "-1/-2", "above_valence_band_eV": 1.09, "below_conduction_band_eV": 0.03}], "formation_energy_with_fermi_level_at_valence_band_top_eV": {"0": 1.9, "-1": 2.7, "-2": 3.79}, "formation_energy_with_fermi_level_in_mid_gap_eV": 1.9, "growth_for_these_energies": {"favours_the_defect": "most", "chemical_potentials_from_elements_at_0_K_eV": {"S": -1.38}, "in_equilibrium_with": ["the phases into which the crystal would decompose, in its place", "elemental W", "solid WS₂ from the Materials Project"]}, "opposite_growth": {"chemical_potentials_from_elements_at_0_K_eV": {"S": -0.35}, "in_equilibrium_with": ["the phases into which the crystal would decompose, in its place", "elemental Se", "solid MoS₂ from the Materials Project", "solid Mo₃Se₄S₂ from our own calculations"], "adds_to_formation_energy_eV": 1.02}, "unpaired_electrons": {"0": 0, "-1": 1, "-2": 0}, "capture_of_a_carrier": {"charge_before": -1, "captures": "hole", "zero_phonon_line_eV": 0.79, "relaxation_energy_eV": 0.08, "mean_phonon_energy_meV": null, "huang_rhys_factor": null, "classical_barrier_to_nonradiative_capture_eV": null, "emission_peak_if_radiative_eV": 0.71, "emission_width_at_300_K_eV": 0.15}}, "structure": {"cell": {"a": 3.201, "c": 25.276}, "sites": [["W", "1a", 0, 0, 0], ["W", "1b", "1/3", "2/3", 0.2461], ["Mo", "1a", 0, 0, 0.4917], ["Mo", "1b", "1/3", "2/3", 0.7455], ["Se", "1a", 0, 0, 0.6784], ["Se", "1a", 0, 0, 0.8125], ["S", "1a", 0, 0, 0.1847], ["S", "1a", 0, 0, 0.3075], ["S", "1b", "1/3", "2/3", 0.0614], ["S", "1b", "1/3", "2/3", 0.4305], ["S", "1b", "1/3", "2/3", 0.5529], ["S", "1b", "1/3", "2/3", 0.9386]], "relaxed_in": "r²SCAN+rVV10", "starting_structure": "a calculated one from the Alexandria database"}, "ground_state": {"method": "r²SCAN+rVV10", "program": "our DFT code", "energy_above_hull_meV_per_atom": 10, "magnetic_order": "none"}, "notes_on_the_results": {"notes": ["Charges from +2 to −2 were calculated, in a supercell of 108 atoms whose images lie 9.6 Å apart. There, at one mean-value k-point, away from Γ, VASP relaxed eleven defect structures with PBEsol, and then, with r²SCAN+rVV10, the best at each charge that the defect held. A relaxation stops, often at its first step in the second functional, once it is predicted to gain under 4 meV more in the first or 8 meV in the second, and that gain is counted. One that runs out of steps may have up to 50 meV left. The size correction (after Kumagai and Oba) uses a static permittivity taken as 5.9 to 14.6 by axis. In our DFT code's perturbation theory with r²SCAN a polar vibration is too near zero in frequency to fix the permittivity, and that vibration is taken as real and very soft. Of three sites it is on the one that is lowest at a charge of +2, by 0.22 and 0.24 eV in PBEsol. Its other charges were started only there, and on another site its levels may differ. Of the six sites that S has, only three were calculated.", "Aligned by the mean electrostatic potential, HSE06's valence-band top lies 0.24 eV below r²SCAN+rVV10's, and its conduction-band bottom 0.07 eV above r²SCAN+rVV10's, whose gap is 0.82 eV with the supercell's settings. These values leave out spin–orbit coupling, which narrows the ground state's gap by 0.02 eV. Unless it is said below, a deep level stays put while those edges move, so its depth changes by that edge's shift.", "At a charge of 0, its 3 nearest Mo (at first 2.41 Å away) move by under 0.05 Å on average. At a charge of −1, with one unpaired electron and 77% of the atoms' spin on two Mo, its 3 nearest Mo (at first 2.41 Å away) move by under 0.05 Å on average. At a charge of −2, its 3 nearest Mo (at first 2.41 Å away) move by under 0.05 Å on average.", "These energies put the crystal 10 meV per atom above its competing phases of other formulas, which is within the functional's error, so it is taken as level with them, which narrows the chemical potentials' range or fixes them.", "At a charge of −1 the defect can capture a hole from the valence-band top, which frees 0.79 eV. The atoms then move, by 1.3 amu^½ Å in mass-weighted distance, and give 0.08 eV to phonons, so the emission peaks at 0.71 eV. They relax too little within the cell for the phonons' energy to be told from noise, but by a classical estimate the band is 0.15 eV wide at half its height at 300 K. As it came, that energy is 29 meV, for a Huang–Rhys factor of 2.7, which is only for information. The two states' parabolas cross 1.6 eV up, which is the classical barrier to capture without light. Any error in HSE06's gap passes into these energies. With so little relaxation the barrier can't be told from noise either. In our tests in GaN, this method's emission peaks were 0.15 to 0.9 eV too low.", "That near the conduction-band bottom, and at so high a charge, (−1/−2) may not lie in the gap at all, given the error of the correction for the cell's size.", "The level (−1/−2) lies inside r²SCAN's own conduction band, and would leave the gap if it moved with that edge to HSE06's.", "The remaining notes are on the crystal's structure and ground state.", "At its size, the gap in r²SCAN+rVV10 is typically 20 to 40% too narrow, by our tests, and can be under half the real one."]}, "run_times": {"this_property": ["Our DFT code, r²SCAN single point, 2 runs (12 atoms): 10 s (49 k-points) and 19 s (225 k-points) on 4 vCPUs (AMD EPYC).", "Our DFT code, r²SCAN single point with band energies (12 atoms, 144 k-points, bands at 122 k-points): 15 s on 16 vCPUs (AMD EPYC).", "Our DFT code, r²SCAN single point with band energies, 2 runs (12 atoms, 144 k-points): 19 s (bands at 21 k-points) and 24 s (bands at 38 k-points) on 4 vCPUs (AMD EPYC).", "Our DFT code, HSE06 single point with band energies (12 atoms, 144 k-points, bands at 2 k-points): 66 min on 16 vCPUs (Intel Xeon).", "Our DFT code, HSE06 single point (12 atoms, 144 k-points): 51 min on 16 vCPUs (Intel Xeon).", "Our DFT code, r²SCAN single point with band energies (12 atoms, 144 k-points, bands at 4 k-points): 21 s on 4 vCPUs (Intel Xeon).", "Our DFT code, r²SCAN DFPT Γ-point phonons, permittivity and Born charges with their ground state (12 atoms, 144 k-points, further k-points of its own for the field's response): 80 s on 16 vCPUs (Intel Xeon).", "pydefect, finite-size charge corrections, 12 runs: 2 to 6 s each on 4 vCPUs, summing to 35 s.", "Its runs, timed or not, include those on the perfect crystal, and any on an element, but not those behind its hull of competing phases."]}}